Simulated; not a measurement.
{"material": "amorphous Si₀.₉Ti₀.₁O₁.₇₁N₀.₁₉ on 4H-SiC", "family": "amorphous insulators on GaN and silicon carbide", "design": {"channel": "4H-SiC", "host": "Si", "guest": "Ti", "share": 0.1, "nitrogen": 0.1}, "what": "one periodic stack of amorphous Si₀.₉Ti₀.₁O₁.₇₁N₀.₁₉ and 4H-SiC(0001), with two interfaces", "formula": "Ti4C120H24N8O76Si154", "method": "Quenched from the melt with the learned potential PET-MAD, and partly relaxed in r²SCAN with the channel's inner planes held. The barriers use this stack's line-up, HSE06 edges for the channel, and dielectric-dependent PBE0 edges for the vibrating glass. The channel is two mirrored halves, whose backs are capped with hydrogen and face each other across a gap.", "check_against_measurements": {"summary": "Barriers for holes were compared with 18 photoemission values from three groups, mostly of simple oxides on GaN. A change of insulator within one group's values was 0.63 eV off, against 1.03 eV for predicting no change, but among the metal oxides alone it was hardly better than predicting no change. Barriers for electrons failed the same check (1.6 eV off, no better than no change), and oxynitrides, the interface's own dipole and the other properties are unchecked.", "properties": {"barrier for holes": {"bar": "missed, with an error in a change of 0.63 eV, where 0.5 was allowed and predicting no change gives 1.03", "least_change_taken_as_resolved": "0.65 eV"}}, "failed": {"barrier for electrons": "an error in a change of 1.63 eV, against a bar of 0.50 and 1.60 for predicting no change"}}, "caveats": ["The hybrid's gaps of these glasses can miss those of real films by about 2 eV either way. Silica's is 9.9 eV against a measured 8.9 (Afanas'ev and Stesmans, 2000), and MgO's barriers on GaN are 2.3 eV for holes and 0.1 for electrons, against a measured 1.2 and 2.8 (Supardan and colleagues, 2019)."], "caution": "Some of these results are doubtful; see the notes after them.", "against_photoemission": "This very pair wasn't compared. In the check's SiO₂ on 4H-SiC, the insulator's conduction edge over the channel's valence edge is 0.13 eV above one group's measured value, and the barrier for holes is 0.88 eV above one group's measured value. Nitrogen moves the valence edge, and this design may miss by another amount.", "quench_ps": 13.8, "barriers_ev": {"electrons": 1.618, "holes": 2.644}, "r2scan_gap_at_one_k_point_ev": 2.268, "largest_force_left_ev_angstrom": 0.111, "structure_from_learned_potential": {"lattice_angstrom": [[9.228, 5.328, 0.0], [-9.228, 5.328, 0.0], [0.0, 0.0, 47.372]], "sites_fractional": [["Si", 0.9984, 0.4944, 0.5771], ["Si", 0.1585, 0.8256, 0.5804], ["Si", 0.0004, 0.0014, 0.5767], ["Si", 0.1662, 0.3298, 0.5768], ["Si", 0.3311, 0.6587, 0.5797], ["Si", 0.3264, 0.1623, 0.5795], ["Si", 0.4985, 0.4977, 0.5781], ["Si", 0.6668, 0.832, 0.5817], ["Si", 0.4944, 0.9998, 0.5805], ["Si", 0.6678, 0.331, 0.5779], ["Si", 0.8337, 0.6631, 0.579], ["Si", 0.8314, 0.1634, 0.5764], ["C", 0.1663, 0.6637, 0.5664], ["C", 0.3268, 0.9947, 0.5668], ["C", 0.1665, 0.1652, 0.5633], ["C", 0.3329, 0.498, 0.564], ["C", 0.4982, 0.8316, 0.5682], ["C", 0.4983, 0.3289, 0.5666], ["C", 0.667, 0.6659, 0.5667], ["C", 0.8296, 0.9954, 0.5655], ["C", 0.6618, 0.1617, 0.5648], ["C", 0.8328, 0.4982, 0.5644], ["C", 0.9977, 0.8309, 0.5654], ["C", 0.9994, 0.3298, 0.5638], ["Si", 0.167, 0.6665, 0.5258], ["Si", 0.3317, 0.9988, 0.5261], ["Si", 0.1671, 0.1666, 0.5246], ["Si", 0.3332, 0.4999, 0.525], ["Si", 0.4999, 0.8332, 0.5266], ["Si", 0.4993, 0.3323, 0.5258], ["Si", 0.6669, 0.6671, 0.526], ["Si", 0.832, 0.9986, 0.5254], ["Si", 0.6651, 0.1654, 0.5252], ["Si", 0.8331, 0.4999, 0.525], ["Si", 0.9999, 0.8328, 0.5255], ["Si", 0.0001, 0.3329, 0.5246], ["C", 0.1667, 0.5, 0.5122], ["C", 0.3333, 0.8333, 0.5122], ["C", 0.1667, 1.0, 0.5122], ["C", 0.3333, 0.3333, 0.5122], ["C", 0.5, 0.6667, 0.5122], ["C", 0.5, 0.1667, 0.5122], ["C", 0.6667, 0.5, 0.5122], ["C", 0.8333, 0.8333, 0.5122], ["C", 0.6667, 1.0, 0.5122], ["C", 0.8333, 0.3333, 0.5122], ["C", 0.0, 0.6667, 0.5122], ["C", 0.0, 0.1667, 0.5122], ["Si", 0.1667, 0.5, 0.4722], ["Si", 0.3333, 0.8333, 0.4722], ["Si", 0.1667, 1.0, 0.4722], ["Si", 0.3333, 0.3333, 0.4722], ["Si", 0.5, 0.6667, 0.4722], ["Si", 0.5, 0.1667, 0.4722], ["Si", 0.6667, 0.5, 0.4722], ["Si", 0.8333, 0.8333, 0.4722], ["Si", 0.6667, 1.0, 0.4722], ["Si", 0.8333, 0.3333, 0.4722], ["Si", 0.0, 0.6667, 0.4722], ["Si", 0.0, 0.1667, 0.4722], ["C", 0.1667, 0.6667, 0.4589], ["C", 0.3333, 0.0, 0.4589], ["C", 0.1667, 0.1667, 0.4589], ["C", 0.3333, 0.5, 0.4589], ["C", 0.5, 0.8333, 0.4589], ["C", 0.5, 0.3333, 0.4589], ["C", 0.6667, 0.6667, 0.4589], ["C", 0.8333, 0.0, 0.4589], ["C", 0.6667, 0.1667, 0.4589], ["C", 0.8333, 0.5, 0.4589], ["C", 0.0, 0.8333, 0.4589], ["C", 0.0, 0.3333, 0.4589], ["Si", 0.1667, 0.6667, 0.419], ["Si", 0.3333, 0.0, 0.419], ["Si", 0.1667, 0.1667, 0.419], ["Si", 0.3333, 0.5, 0.419], ["Si", 0.5, 0.8333, 0.419], ["Si", 0.5, 0.3333, 0.419], ["Si", 0.6667, 0.6667, 0.419], ["Si", 0.8333, 0.0, 0.419], ["Si", 0.6667, 0.1667, 0.419], ["Si", 0.8333, 0.5, 0.419], ["Si", 0.0, 0.8333, 0.419], ["Si", 0.0, 0.3333, 0.419], ["C", 1.0, 0.5, 0.4059], ["C", 0.1667, 0.8333, 0.4059], ["C", 0.0, 0.0, 0.4059], ["C", 0.1667, 0.3333, 0.4059], ["C", 0.3333, 0.6667, 0.4059], ["C", 0.3333, 0.1667, 0.4059], ["C", 0.5, 0.5, 0.4059], ["C", 0.6667, 0.8333, 0.4059], ["C", 0.5, 1.0, 0.4059], ["C", 0.6667, 0.3333, 0.4059], ["C", 0.8333, 0.6667, 0.4059], ["C", 0.8333, 0.1667, 0.4059], ["Si", 1.0, 0.5, 0.3659], ["Si", 0.1667, 0.8333, 0.3659], ["Si", 0.0, 0.0, 0.3659], ["Si", 0.1667, 0.3333, 0.3659], ["Si", 0.3333, 0.6667, 0.3659], ["Si", 0.3333, 0.1667, 0.3659], ["Si", 0.5, 0.5, 0.3659], ["Si", 0.6667, 0.8333, 0.3659], ["Si", 0.5, 1.0, 0.3659], ["Si", 0.6667, 0.3333, 0.3659], ["Si", 0.8333, 0.6667, 0.3659], ["Si", 0.8333, 0.1667, 0.3659], ["C", 0.1667, 0.6667, 0.3526], ["C", 0.3333, 0.0, 0.3526], ["C", 0.1667, 0.1667, 0.3526], ["C", 0.3333, 0.5, 0.3526], ["C", 0.5, 0.8333, 0.3526], ["C", 0.5, 0.3333, 0.3526], ["C", 0.6667, 0.6667, 0.3526], ["C", 0.8333, 0.0, 0.3526], ["C", 0.6667, 0.1667, 0.3526], ["C", 0.8333, 0.5, 0.3526], ["C", 0.0, 0.8333, 0.3526], ["C", 0.0, 0.3333, 0.3526], ["H", 0.1667, 0.6667, 0.33], ["H", 0.3333, 0.0, 0.33], ["H", 0.1667, 0.1667, 0.33], ["H", 0.3333, 0.5, 0.33], ["H", 0.5, 0.8333, 0.33], ["H", 0.5, 0.3333, 0.33], ["H", 0.6667, 0.6667, 0.33], ["H", 0.8333, 0.0, 0.33], ["H", 0.6667, 0.1667, 0.33], ["H", 0.8333, 0.5, 0.33], ["H", 0.0, 0.8333, 0.33], ["H", 0.0, 0.3333, 0.33], ["Si", 0.0018, 0.5107, 0.9987], ["Si", 0.1675, 0.8354, 0.0022], ["Si", 0.0063, 0.9986, 0.9999], ["Si", 0.1682, 0.3352, 0.9969], ["Si", 0.3336, 0.669, 0.0022], ["Si", 0.3401, 0.1744, 0.9987], ["Si", 0.4992, 0.5047, 0.002], ["Si", 0.6678, 0.839, 0.9997], ["Si", 0.5008, 0.0025, 0.0011], ["Si", 0.6687, 0.3422, 0.9997], ["Si", 0.8337, 0.6695, 0.0027], ["Si", 0.8316, 0.1684, 0.9992], ["C", 0.1677, 0.6691, 0.0143], ["C", 0.3349, 0.0048, 0.0127], ["C", 0.1699, 0.1706, 0.0117], ["C", 0.3296, 0.4992, 0.0143], ["C", 0.5016, 0.8362, 0.0141], ["C", 0.5023, 0.3383, 0.0136], ["C", 0.6674, 0.6722, 0.0133], ["C", 0.8379, 0.0036, 0.0123], ["C", 0.6676, 0.1722, 0.013], ["C", 0.835, 0.5026, 0.0141], ["C", 0.0013, 0.8347, 0.0153], ["C", 0.0006, 0.3381, 0.0099], ["Si", 0.1663, 0.6665, 0.0537], ["Si", 0.3337, 0.0012, 0.0531], ["Si", 0.1675, 0.168, 0.0524], ["Si", 0.3317, 0.4988, 0.0535], ["Si", 0.5005, 0.8338, 0.0536], ["Si", 0.5002, 0.3338, 0.0533], ["Si", 0.6667, 0.6681, 0.0534], ["Si", 0.8343, 0.0006, 0.0528], ["Si", 0.6671, 0.168, 0.053], ["Si", 0.8338, 0.4999, 0.0535], ["Si", 0.0002, 0.8338, 0.0541], ["Si", 0.0004, 0.3344, 0.052], ["C", 0.1667, 0.5, 0.0663], ["C", 0.3333, 0.8333, 0.0663], ["C", 0.1667, 1.0, 0.0663], ["C", 0.3333, 0.3333, 0.0663], ["C", 0.5, 0.6667, 0.0663], ["C", 0.5, 0.1667, 0.0663], ["C", 0.6667, 0.5, 0.0663], ["C", 0.8333, 0.8333, 0.0663], ["C", 0.6667, 1.0, 0.0663], ["C", 0.8333, 0.3333, 0.0663], ["C", 0.0, 0.6667, 0.0663], ["C", 0.0, 0.1667, 0.0663], ["Si", 0.1667, 0.5, 0.1063], ["Si", 0.3333, 0.8333, 0.1063], ["Si", 0.1667, 1.0, 0.1063], ["Si", 0.3333, 0.3333, 0.1063], ["Si", 0.5, 0.6667, 0.1063], ["Si", 0.5, 0.1667, 0.1063], ["Si", 0.6667, 0.5, 0.1063], ["Si", 0.8333, 0.8333, 0.1063], ["Si", 0.6667, 1.0, 0.1063], ["Si", 0.8333, 0.3333, 0.1063], ["Si", 0.0, 0.6667, 0.1063], ["Si", 0.0, 0.1667, 0.1063], ["C", 0.1667, 0.6667, 0.1196], ["C", 0.3333, 0.0, 0.1196], ["C", 0.1667, 0.1667, 0.1196], ["C", 0.3333, 0.5, 0.1196], ["C", 0.5, 0.8333, 0.1196], ["C", 0.5, 0.3333, 0.1196], ["C", 0.6667, 0.6667, 0.1196], ["C", 0.8333, 0.0, 0.1196], ["C", 0.6667, 0.1667, 0.1196], ["C", 0.8333, 0.5, 0.1196], ["C", 0.0, 0.8333, 0.1196], ["C", 0.0, 0.3333, 0.1196], ["Si", 0.1667, 0.6667, 0.1595], ["Si", 0.3333, 0.0, 0.1595], ["Si", 0.1667, 0.1667, 0.1595], ["Si", 0.3333, 0.5, 0.1595], ["Si", 0.5, 0.8333, 0.1595], ["Si", 0.5, 0.3333, 0.1595], ["Si", 0.6667, 0.6667, 0.1595], ["Si", 0.8333, 0.0, 0.1595], ["Si", 0.6667, 0.1667, 0.1595], ["Si", 0.8333, 0.5, 0.1595], ["Si", 0.0, 0.8333, 0.1595], ["Si", 0.0, 0.3333, 0.1595], ["C", 1.0, 0.5, 0.1726], ["C", 0.1667, 0.8333, 0.1726], ["C", 0.0, 0.0, 0.1726], ["C", 0.1667, 0.3333, 0.1726], ["C", 0.3333, 0.6667, 0.1726], ["C", 0.3333, 0.1667, 0.1726], ["C", 0.5, 0.5, 0.1726], ["C", 0.6667, 0.8333, 0.1726], ["C", 0.5, 1.0, 0.1726], ["C", 0.6667, 0.3333, 0.1726], ["C", 0.8333, 0.6667, 0.1726], ["C", 0.8333, 0.1667, 0.1726], ["Si", 1.0, 0.5, 0.2126], ["Si", 0.1667, 0.8333, 0.2126], ["Si", 0.0, 0.0, 0.2126], ["Si", 0.1667, 0.3333, 0.2126], ["Si", 0.3333, 0.6667, 0.2126], ["Si", 0.3333, 0.1667, 0.2126], ["Si", 0.5, 0.5, 0.2126], ["Si", 0.6667, 0.8333, 0.2126], ["Si", 0.5, 1.0, 0.2126], ["Si", 0.6667, 0.3333, 0.2126], ["Si", 0.8333, 0.6667, 0.2126], ["Si", 0.8333, 0.1667, 0.2126], ["C", 0.1667, 0.6667, 0.2259], ["C", 0.3333, 0.0, 0.2259], ["C", 0.1667, 0.1667, 0.2259], ["C", 0.3333, 0.5, 0.2259], ["C", 0.5, 0.8333, 0.2259], ["C", 0.5, 0.3333, 0.2259], ["C", 0.6667, 0.6667, 0.2259], ["C", 0.8333, 0.0, 0.2259], ["C", 0.6667, 0.1667, 0.2259], ["C", 0.8333, 0.5, 0.2259], ["C", 0.0, 0.8333, 0.2259], ["C", 0.0, 0.3333, 0.2259], ["H", 0.1667, 0.6667, 0.2485], ["H", 0.3333, 0.0, 0.2485], ["H", 0.1667, 0.1667, 0.2485], ["H", 0.3333, 0.5, 0.2485], ["H", 0.5, 0.8333, 0.2485], ["H", 0.5, 0.3333, 0.2485], ["H", 0.6667, 0.6667, 0.2485], ["H", 0.8333, 0.0, 0.2485], ["H", 0.6667, 0.1667, 0.2485], ["H", 0.8333, 0.5, 0.2485], ["H", 0.0, 0.8333, 0.2485], ["H", 0.0, 0.3333, 0.2485], ["Si", 0.9861, 0.7307, 0.6352], ["N", 0.0366, 0.6525, 0.7696], ["O", 0.0257, 0.5408, 0.8741], ["O", 0.3538, 0.6552, 0.6957], ["Si", 0.707, 0.2714, 0.6789], ["O", 0.0812, 0.4337, 0.7956], ["O", 0.4042, 0.5257, 0.7658], ["O", 0.8039, 0.1462, 0.9646], ["O", 0.3983, 0.5686, 0.9218], ["O", 0.4732, 0.5239, 0.8741], ["O", 0.7612, 0.2314, 0.8851], ["Si", 0.9957, 0.9826, 0.6732], ["N", 0.662, 0.6018, 0.8315], ["N", 0.3204, 0.2968, 0.9149], ["Si", 0.3683, 0.9565, 0.8524], ["O", 0.0641, 0.3388, 0.9098], ["Si", 0.9506, 0.3395, 0.7129], ["N", 0.1825, 0.3277, 0.6132], ["Si", 0.156, 0.1639, 0.6262], ["O", 0.2228, 0.821, 0.8659], ["O", 0.1304, 0.799, 0.6149], ["O", 0.5842, 0.828, 0.7265], ["O", 0.4887, 0.0196, 0.8765], ["Si", 0.9455, 0.9486, 0.7358], ["O", 0.606, 0.9691, 0.6563], ["Si", 0.0722, 0.9644, 0.9341], ["O", 0.3402, 0.4543, 0.6585], ["O", 0.0174, 0.028, 0.6105], ["O", 0.0945, 0.0937, 0.7404], ["O", 0.3631, 0.1887, 0.9646], ["Si", 0.5263, 0.711, 0.7006], ["O", 0.0701, 0.3747, 0.6887], ["Si", 0.3539, 0.0245, 0.8049], ["O", 0.9, 0.9342, 0.7036], ["O", 0.2379, 0.0157, 0.9241], ["Si", 0.5301, 0.5217, 0.7461], ["O", 0.1859, 0.7817, 0.7213], ["O", 0.834, 0.3086, 0.6562], ["O", 0.1794, 0.2697, 0.7785], ["Si", 0.5007, 0.5715, 0.8411], ["O", 0.1446, 0.9857, 0.6934], ["O", 0.86, 0.9959, 0.6575], ["O", 0.9704, 0.6113, 0.6595], ["Si", 0.3693, 0.1778, 0.9299], ["O", 0.2978, 0.6703, 0.7929], ["O", 0.3599, 0.4423, 0.8249], ["Si", 0.0707, 0.6846, 0.856], ["O", 0.5761, 0.8468, 0.7833], ["O", 0.9017, 0.6812, 0.7111], ["O", 0.3349, 0.9142, 0.6654], ["Si", 0.3332, 0.482, 0.6255], ["O", 0.9944, 0.2853, 0.741], ["Si", 0.6664, 0.3854, 0.9315], ["O", 0.3324, 0.6557, 0.9677], ["O", 0.833, 0.1813, 0.6107], ["Si", 0.9949, 0.6953, 0.9539], ["O", 0.9204, 0.7927, 0.8048], ["Si", 0.83, 0.7013, 0.8317], ["Ti", 0.267, 0.4587, 0.6923], ["Si", 0.1174, 0.5966, 0.794], ["O", 0.487, 0.5173, 0.9681], ["O", 0.981, 0.4713, 0.6115], ["O", 0.9665, 0.5066, 0.7153], ["O", 0.4805, 0.0141, 0.6148], ["Si", 0.3505, 0.5256, 0.9541], ["O", 0.0425, 0.0907, 0.921], ["Si", 0.1481, 0.2667, 0.9261], ["O", 0.8479, 0.6602, 0.6135], ["O", 0.7215, 0.428, 0.6859], ["O", 0.0802, 0.6553, 0.8227], ["O", 0.5134, 0.5602, 0.7127], ["Si", 0.6563, 0.0019, 0.9526], ["O", 0.7785, 0.2336, 0.7061], ["Si", 0.4683, 0.2095, 0.751], ["O", 0.6703, 0.3647, 0.9655], ["Ti", 0.9294, 0.3861, 0.8973], ["O", 0.4857, 0.7171, 0.8343], ["O", 0.6643, 0.8621, 0.965], ["O", 0.6682, 0.676, 0.7573], ["O", 0.8457, 0.6716, 0.9684], ["O", 0.9933, 0.8341, 0.7503], ["Si", 0.4534, 0.7924, 0.8077], ["O", 0.1264, 0.1411, 0.6594], ["Si", 0.6963, 0.8883, 0.6497], ["O", 0.2992, 0.1564, 0.614], ["Si", 0.4557, 0.4699, 0.9059], ["N", 0.5401, 0.2141, 0.9188], ["O", 0.8254, 0.95, 0.7565], ["O", 0.0267, 0.9826, 0.9664], ["Si", 0.1302, 0.255, 0.7459], ["N", 0.5501, 0.3799, 0.7494], ["Ti", 0.2799, 0.9507, 0.7003], ["O", 0.9384, 0.7214, 0.8571], ["O", 0.9769, 0.8457, 0.6546], ["Si", 0.4856, 0.0112, 0.6492], ["Si", 0.884, 0.5597, 0.689], ["O", 0.3251, 0.6249, 0.6142], ["O", 0.4098, 0.0927, 0.7267], ["Si", 0.605, 0.1194, 0.8998], ["Si", 0.8381, 0.326, 0.6231], ["O", 0.6731, 0.8363, 0.6163], ["O", 0.8318, 0.4456, 0.9205], ["N", 0.1935, 0.3556, 0.9599], ["N", 0.4213, 0.9223, 0.8201], ["O", 0.3347, 0.0764, 0.8369], ["O", 0.6193, 0.7514, 0.6718], ["O", 0.1956, 0.9334, 0.7905], ["O", 0.5488, 0.1665, 0.6665], ["O", 0.6075, 0.4891, 0.919], ["O", 0.4833, 0.499, 0.6124], ["O", 0.6949, 0.3319, 0.6121], ["Si", 0.025, 0.6864, 0.7335], ["Si", 0.657, 0.8227, 0.7565], ["O", 0.4578, 0.1395, 0.7818], ["O", 0.9943, 0.7893, 0.9261], ["O", 0.6409, 0.0142, 0.9193], ["O", 0.254, 0.3513, 0.7235], ["Ti", 0.2692, 0.4475, 0.7932], ["Si", 0.0384, 0.8059, 0.7819], ["O", 0.1493, 0.8195, 0.968], ["O", 0.5147, 0.9991, 0.9668], ["O", 0.0024, 0.549, 0.9643]]}, "structure_after_r2scan": {"lattice_angstrom": [[9.228, 5.328, 0.0], [-9.228, 5.328, 0.0], [0.0, 0.0, 47.372]], "sites_fractional": [["Si", 0.9986, 0.4945, 0.577], ["Si", 0.1594, 0.8258, 0.58], ["Si", 0.0013, 0.0017, 0.5765], ["Si", 0.1668, 0.3301, 0.5766], ["Si", 0.3318, 0.659, 0.5794], ["Si", 0.3277, 0.1625, 0.5791], ["Si", 0.4996, 0.4981, 0.5778], ["Si", 0.6677, 0.8323, 0.5813], ["Si", 0.4954, 0.9998, 0.5804], ["Si", 0.6685, 0.331, 0.5778], ["Si", 0.8345, 0.6637, 0.5787], ["Si", 0.832, 0.1635, 0.5764], ["C", 0.1668, 0.6637, 0.5663], ["C", 0.328, 0.9949, 0.5668], ["C", 0.1672, 0.1654, 0.5632], ["C", 0.3336, 0.4982, 0.5638], ["C", 0.4989, 0.8319, 0.5681], ["C", 0.4992, 0.3294, 0.5665], ["C", 0.6678, 0.6662, 0.5666], ["C", 0.8305, 0.9959, 0.5654], ["C", 0.6624, 0.1617, 0.5648], ["C", 0.8332, 0.4986, 0.5644], ["C", 0.9986, 0.8316, 0.5653], ["C", 0.9999, 0.3301, 0.5638], ["Si", 0.167, 0.6663, 0.5258], ["Si", 0.3318, 0.9988, 0.5261], ["Si", 0.1671, 0.1667, 0.5245], ["Si", 0.3332, 0.4998, 0.5249], ["Si", 0.5, 0.8332, 0.5266], ["Si", 0.4996, 0.3322, 0.5258], ["Si", 0.6671, 0.6671, 0.526], ["Si", 0.8322, 0.9987, 0.5254], ["Si", 0.6651, 0.1653, 0.5253], ["Si", 0.8331, 0.4999, 0.5251], ["Si", 1.0, 0.833, 0.5255], ["Si", 0.0003, 0.3328, 0.5247], ["C", 0.1667, 0.5, 0.5122], ["C", 0.3333, 0.8333, 0.5122], ["C", 0.1667, 1.0, 0.5122], ["C", 0.3333, 0.3333, 0.5122], ["C", 0.5, 0.6667, 0.5122], ["C", 0.5, 0.1667, 0.5122], ["C", 0.6667, 0.5, 0.5122], ["C", 0.8333, 0.8333, 0.5122], ["C", 0.6667, 1.0, 0.5122], ["C", 0.8333, 0.3333, 0.5122], ["C", 0.0, 0.6667, 0.5122], ["C", 0.0, 0.1667, 0.5122], ["Si", 0.1667, 0.5, 0.4722], ["Si", 0.3333, 0.8333, 0.4722], ["Si", 0.1667, 1.0, 0.4722], ["Si", 0.3333, 0.3333, 0.4722], ["Si", 0.5, 0.6667, 0.4722], ["Si", 0.5, 0.1667, 0.4722], ["Si", 0.6667, 0.5, 0.4722], ["Si", 0.8333, 0.8333, 0.4722], ["Si", 0.6667, 1.0, 0.4722], ["Si", 0.8333, 0.3333, 0.4722], ["Si", 0.0, 0.6667, 0.4722], ["Si", 0.0, 0.1667, 0.4722], ["C", 0.1667, 0.6667, 0.4589], ["C", 0.3333, 0.0, 0.4589], ["C", 0.1667, 0.1667, 0.4589], ["C", 0.3333, 0.5, 0.4589], ["C", 0.5, 0.8333, 0.4589], ["C", 0.5, 0.3333, 0.4589], ["C", 0.6667, 0.6667, 0.4589], ["C", 0.8333, 0.0, 0.4589], ["C", 0.6667, 0.1667, 0.4589], ["C", 0.8333, 0.5, 0.4589], ["C", 0.0, 0.8333, 0.4589], ["C", 0.0, 0.3333, 0.4589], ["Si", 0.1667, 0.6667, 0.419], ["Si", 0.3333, 0.0, 0.419], ["Si", 0.1667, 0.1667, 0.419], ["Si", 0.3333, 0.5, 0.419], ["Si", 0.5, 0.8333, 0.419], ["Si", 0.5, 0.3333, 0.419], ["Si", 0.6667, 0.6667, 0.419], ["Si", 0.8333, 0.0, 0.419], ["Si", 0.6667, 0.1667, 0.419], ["Si", 0.8333, 0.5, 0.419], ["Si", 0.0, 0.8333, 0.419], ["Si", 0.0, 0.3333, 0.419], ["C", 1.0, 0.5, 0.4059], ["C", 0.1667, 0.8333, 0.4059], ["C", 0.0, 0.0, 0.4059], ["C", 0.1667, 0.3333, 0.4059], ["C", 0.3333, 0.6667, 0.4059], ["C", 0.3333, 0.1667, 0.4059], ["C", 0.5, 0.5, 0.4059], ["C", 0.6667, 0.8333, 0.4059], ["C", 0.5, 1.0, 0.4059], ["C", 0.6667, 0.3333, 0.4059], ["C", 0.8333, 0.6667, 0.4059], ["C", 0.8333, 0.1667, 0.4059], ["Si", 1.0, 0.5, 0.3659], ["Si", 0.1667, 0.8333, 0.3659], ["Si", 0.0, 0.0, 0.3659], ["Si", 0.1667, 0.3333, 0.3659], ["Si", 0.3333, 0.6667, 0.3659], ["Si", 0.3333, 0.1667, 0.3659], ["Si", 0.5, 0.5, 0.3659], ["Si", 0.6667, 0.8333, 0.3659], ["Si", 0.5, 1.0, 0.3659], ["Si", 0.6667, 0.3333, 0.3659], ["Si", 0.8333, 0.6667, 0.3659], ["Si", 0.8333, 0.1667, 0.3659], ["C", 0.1667, 0.6667, 0.3526], ["C", 0.3333, 0.0, 0.3526], ["C", 0.1667, 0.1667, 0.3526], ["C", 0.3333, 0.5, 0.3526], ["C", 0.5, 0.8333, 0.3526], ["C", 0.5, 0.3333, 0.3526], ["C", 0.6667, 0.6667, 0.3526], ["C", 0.8333, 0.0, 0.3526], ["C", 0.6667, 0.1667, 0.3526], ["C", 0.8333, 0.5, 0.3526], ["C", 0.0, 0.8333, 0.3526], ["C", 0.0, 0.3333, 0.3526], ["H", 0.1667, 0.6667, 0.33], ["H", 0.3333, 0.0, 0.33], ["H", 0.1667, 0.1667, 0.33], ["H", 0.3333, 0.5, 0.33], ["H", 0.5, 0.8333, 0.33], ["H", 0.5, 0.3333, 0.33], ["H", 0.6667, 0.6667, 0.33], ["H", 0.8333, 0.0, 0.33], ["H", 0.6667, 0.1667, 0.33], ["H", 0.8333, 0.5, 0.33], ["H", 0.0, 0.8333, 0.33], ["H", 0.0, 0.3333, 0.33], ["Si", 0.0007, 0.5095, 0.9985], ["Si", 0.1665, 0.8342, 0.0021], ["Si", 0.0048, 0.9972, 0.9999], ["Si", 0.1671, 0.3338, 0.9969], ["Si", 0.3326, 0.6679, 0.002], ["Si", 0.3388, 0.1724, 0.9987], ["Si", 0.4985, 0.5034, 0.0017], ["Si", 0.6666, 0.8374, 0.9997], ["Si", 0.5001, 0.0014, 0.001], ["Si", 0.6677, 0.3408, 0.9996], ["Si", 0.8327, 0.6683, 0.0025], ["Si", 0.8306, 0.1668, 0.999], ["C", 0.1671, 0.6681, 0.0141], ["C", 0.3341, 0.0035, 0.0126], ["C", 0.1688, 0.169, 0.0116], ["C", 0.3292, 0.4984, 0.0141], ["C", 0.5002, 0.8348, 0.0141], ["C", 0.5012, 0.3371, 0.0133], ["C", 0.6665, 0.6708, 0.0131], ["C", 0.8372, 0.0024, 0.0123], ["C", 0.667, 0.1713, 0.0129], ["C", 0.8339, 0.5014, 0.014], ["C", 0.0003, 0.8338, 0.0152], ["C", 0.9997, 0.3368, 0.0097], ["Si", 0.1662, 0.6663, 0.0535], ["Si", 0.3335, 0.0008, 0.053], ["Si", 0.1673, 0.1677, 0.0523], ["Si", 0.3316, 0.4986, 0.0534], ["Si", 0.5001, 0.8334, 0.0535], ["Si", 0.5, 0.3336, 0.0531], ["Si", 0.6666, 0.6679, 0.0533], ["Si", 0.8342, 0.0003, 0.0527], ["Si", 0.667, 0.168, 0.0529], ["Si", 0.8336, 0.4996, 0.0533], ["Si", 1.0, 0.8335, 0.054], ["Si", 0.0001, 0.3342, 0.0519], ["C", 0.1667, 0.5, 0.0663], ["C", 0.3333, 0.8333, 0.0663], ["C", 0.1667, 1.0, 0.0663], ["C", 0.3333, 0.3333, 0.0663], ["C", 0.5, 0.6667, 0.0663], ["C", 0.5, 0.1667, 0.0663], ["C", 0.6667, 0.5, 0.0663], ["C", 0.8333, 0.8333, 0.0663], ["C", 0.6667, 1.0, 0.0663], ["C", 0.8333, 0.3333, 0.0663], ["C", 0.0, 0.6667, 0.0663], ["C", 0.0, 0.1667, 0.0663], ["Si", 0.1667, 0.5, 0.1063], ["Si", 0.3333, 0.8333, 0.1063], ["Si", 0.1667, 1.0, 0.1063], ["Si", 0.3333, 0.3333, 0.1063], ["Si", 0.5, 0.6667, 0.1063], ["Si", 0.5, 0.1667, 0.1063], ["Si", 0.6667, 0.5, 0.1063], ["Si", 0.8333, 0.8333, 0.1063], ["Si", 0.6667, 1.0, 0.1063], ["Si", 0.8333, 0.3333, 0.1063], ["Si", 0.0, 0.6667, 0.1063], ["Si", 0.0, 0.1667, 0.1063], ["C", 0.1667, 0.6667, 0.1196], ["C", 0.3333, 0.0, 0.1196], ["C", 0.1667, 0.1667, 0.1196], ["C", 0.3333, 0.5, 0.1196], ["C", 0.5, 0.8333, 0.1196], ["C", 0.5, 0.3333, 0.1196], ["C", 0.6667, 0.6667, 0.1196], ["C", 0.8333, 0.0, 0.1196], ["C", 0.6667, 0.1667, 0.1196], ["C", 0.8333, 0.5, 0.1196], ["C", 0.0, 0.8333, 0.1196], ["C", 0.0, 0.3333, 0.1196], ["Si", 0.1667, 0.6667, 0.1595], ["Si", 0.3333, 0.0, 0.1595], ["Si", 0.1667, 0.1667, 0.1595], ["Si", 0.3333, 0.5, 0.1595], ["Si", 0.5, 0.8333, 0.1595], ["Si", 0.5, 0.3333, 0.1595], ["Si", 0.6667, 0.6667, 0.1595], ["Si", 0.8333, 0.0, 0.1595], ["Si", 0.6667, 0.1667, 0.1595], ["Si", 0.8333, 0.5, 0.1595], ["Si", 0.0, 0.8333, 0.1595], ["Si", 0.0, 0.3333, 0.1595], ["C", 1.0, 0.5, 0.1726], ["C", 0.1667, 0.8333, 0.1726], ["C", 0.0, 0.0, 0.1726], ["C", 0.1667, 0.3333, 0.1726], ["C", 0.3333, 0.6667, 0.1726], ["C", 0.3333, 0.1667, 0.1726], ["C", 0.5, 0.5, 0.1726], ["C", 0.6667, 0.8333, 0.1726], ["C", 0.5, 1.0, 0.1726], ["C", 0.6667, 0.3333, 0.1726], ["C", 0.8333, 0.6667, 0.1726], ["C", 0.8333, 0.1667, 0.1726], ["Si", 1.0, 0.5, 0.2126], ["Si", 0.1667, 0.8333, 0.2126], ["Si", 0.0, 0.0, 0.2126], ["Si", 0.1667, 0.3333, 0.2126], ["Si", 0.3333, 0.6667, 0.2126], ["Si", 0.3333, 0.1667, 0.2126], ["Si", 0.5, 0.5, 0.2126], ["Si", 0.6667, 0.8333, 0.2126], ["Si", 0.5, 1.0, 0.2126], ["Si", 0.6667, 0.3333, 0.2126], ["Si", 0.8333, 0.6667, 0.2126], ["Si", 0.8333, 0.1667, 0.2126], ["C", 0.1667, 0.6667, 0.2259], ["C", 0.3333, 0.0, 0.2259], ["C", 0.1667, 0.1667, 0.2259], ["C", 0.3333, 0.5, 0.2259], ["C", 0.5, 0.8333, 0.2259], ["C", 0.5, 0.3333, 0.2259], ["C", 0.6667, 0.6667, 0.2259], ["C", 0.8333, 0.0, 0.2259], ["C", 0.6667, 0.1667, 0.2259], ["C", 0.8333, 0.5, 0.2259], ["C", 0.0, 0.8333, 0.2259], ["C", 0.0, 0.3333, 0.2259], ["H", 0.1667, 0.6667, 0.2485], ["H", 0.3333, 0.0, 0.2485], ["H", 0.1667, 0.1667, 0.2485], ["H", 0.3333, 0.5, 0.2485], ["H", 0.5, 0.8333, 0.2485], ["H", 0.5, 0.3333, 0.2485], ["H", 0.6667, 0.6667, 0.2485], ["H", 0.8333, 0.0, 0.2485], ["H", 0.6667, 0.1667, 0.2485], ["H", 0.8333, 0.5, 0.2485], ["H", 0.0, 0.8333, 0.2485], ["H", 0.0, 0.3333, 0.2485], ["Si", 0.9875, 0.7303, 0.6348], ["N", 0.0431, 0.6541, 0.769], ["O", 0.0255, 0.5325, 0.8734], ["O", 0.3612, 0.6561, 0.6965], ["Si", 0.7105, 0.2712, 0.6792], ["O", 0.0891, 0.4342, 0.7935], ["O", 0.409, 0.5326, 0.7641], ["O", 0.803, 0.1433, 0.9644], ["O", 0.3956, 0.5653, 0.9214], ["O", 0.4727, 0.522, 0.8739], ["O", 0.7595, 0.2269, 0.885], ["Si", 0.0003, 0.9833, 0.6728], ["N", 0.6633, 0.6063, 0.8311], ["N", 0.3191, 0.2939, 0.9146], ["Si", 0.3677, 0.9526, 0.8524], ["O", 0.0612, 0.3341, 0.9098], ["Si", 0.9572, 0.3407, 0.7126], ["N", 0.1857, 0.3284, 0.613], ["Si", 0.1587, 0.1647, 0.6258], ["O", 0.2239, 0.8134, 0.8654], ["O", 0.1316, 0.7989, 0.6146], ["O", 0.5925, 0.8306, 0.7265], ["O", 0.4866, 0.0156, 0.8767], ["Si", 0.9511, 0.9502, 0.7357], ["O", 0.6102, 0.9694, 0.656], ["Si", 0.0715, 0.962, 0.9341], ["O", 0.3463, 0.4589, 0.6581], ["O", 0.0196, 0.0293, 0.6103], ["O", 0.102, 0.0932, 0.7399], ["O", 0.3607, 0.1858, 0.9645], ["Si", 0.5344, 0.7125, 0.7008], ["O", 0.0757, 0.3769, 0.6881], ["Si", 0.3548, 0.0253, 0.8053], ["O", 0.9071, 0.9362, 0.7034], ["O", 0.2371, 0.0129, 0.9239], ["Si", 0.5381, 0.5255, 0.7459], ["O", 0.1903, 0.7833, 0.7206], ["O", 0.8356, 0.3089, 0.6562], ["O", 0.1934, 0.2722, 0.7772], ["Si", 0.502, 0.5735, 0.8412], ["O", 0.1518, 0.9876, 0.6926], ["O", 0.8638, 0.9958, 0.6572], ["O", 0.9701, 0.61, 0.6592], ["Si", 0.3681, 0.175, 0.9299], ["O", 0.3034, 0.6735, 0.7923], ["O", 0.3649, 0.4455, 0.8241], ["Si", 0.0719, 0.6774, 0.8555], ["O", 0.5815, 0.849, 0.7835], ["O", 0.9056, 0.6813, 0.711], ["O", 0.3394, 0.9127, 0.6656], ["Si", 0.3355, 0.4832, 0.6251], ["O", 0.0047, 0.2867, 0.7402], ["Si", 0.6649, 0.383, 0.9314], ["O", 0.3302, 0.6533, 0.9675], ["O", 0.8341, 0.1809, 0.6107], ["Si", 0.994, 0.6938, 0.9538], ["O", 0.9236, 0.7878, 0.8046], ["Si", 0.8316, 0.6994, 0.8316], ["Ti", 0.2722, 0.4604, 0.6919], ["Si", 0.1233, 0.5966, 0.7932], ["O", 0.4856, 0.5164, 0.9678], ["O", 0.981, 0.4704, 0.6114], ["O", 0.9717, 0.5072, 0.7149], ["O", 0.4823, 0.0135, 0.6148], ["Si", 0.3487, 0.5238, 0.9539], ["O", 0.0425, 0.0878, 0.9205], ["Si", 0.1467, 0.2634, 0.9262], ["O", 0.8494, 0.6617, 0.6133], ["O", 0.724, 0.4271, 0.6863], ["O", 0.0825, 0.6485, 0.8223], ["O", 0.5264, 0.5643, 0.7124], ["Si", 0.6552, 0.9993, 0.9526], ["O", 0.7848, 0.2344, 0.7062], ["Si", 0.4719, 0.2123, 0.7516], ["O", 0.6695, 0.3636, 0.9654], ["Ti", 0.9267, 0.381, 0.8973], ["O", 0.4865, 0.7186, 0.8346], ["O", 0.6621, 0.8592, 0.9649], ["O", 0.6751, 0.6791, 0.7578], ["O", 0.8452, 0.6708, 0.9682], ["O", 0.9962, 0.8339, 0.7502], ["Si", 0.4573, 0.7944, 0.8076], ["O", 0.13, 0.1419, 0.659], ["Si", 0.7, 0.8884, 0.6492], ["O", 0.3007, 0.1561, 0.6136], ["Si", 0.454, 0.4672, 0.9057], ["N", 0.5394, 0.2114, 0.9188], ["O", 0.8319, 0.9536, 0.7564], ["O", 0.0247, 0.9816, 0.9661], ["Si", 0.1404, 0.2558, 0.7449], ["N", 0.5558, 0.3829, 0.7498], ["Ti", 0.2871, 0.9536, 0.7004], ["O", 0.9402, 0.7147, 0.8566], ["O", 0.9804, 0.8456, 0.6545], ["Si", 0.4891, 0.0105, 0.6491], ["Si", 0.8867, 0.5593, 0.6889], ["O", 0.3264, 0.6252, 0.6139], ["O", 0.4154, 0.0937, 0.7275], ["Si", 0.6033, 0.1156, 0.8999], ["Si", 0.8386, 0.3253, 0.623], ["O", 0.6758, 0.8369, 0.616], ["O", 0.8302, 0.4431, 0.9202], ["N", 0.1926, 0.354, 0.9597], ["N", 0.4235, 0.9235, 0.8199], ["O", 0.3309, 0.0713, 0.8373], ["O", 0.6237, 0.7522, 0.6715], ["O", 0.1983, 0.9345, 0.7901], ["O", 0.5523, 0.1651, 0.6669], ["O", 0.6058, 0.4863, 0.9188], ["O", 0.4848, 0.4997, 0.612], ["O", 0.6955, 0.3307, 0.6121], ["Si", 0.0301, 0.6876, 0.7331], ["Si", 0.6635, 0.8254, 0.7568], ["O", 0.4582, 0.1441, 0.7828], ["O", 0.9938, 0.7871, 0.9258], ["O", 0.6392, 0.0098, 0.9193], ["O", 0.2637, 0.3502, 0.7223], ["Ti", 0.2774, 0.4501, 0.792], ["Si", 0.042, 0.8052, 0.7817], ["O", 0.1474, 0.8184, 0.9678], ["O", 0.5146, 0.9984, 0.9667], ["O", 0.0012, 0.5477, 0.964]]}, "definitions": "The barrier for holes is the channel's valence edge less the insulator's, and that for electrons is the insulator's conduction edge less the channel's. By our own rule, the glass's valence edge passes over one filled level for every 20 anions, which in oxides usually puts it 0.2 to 0.7 eV under the highest, and with nitrogen can put it further. Its conduction edge passes over up to as many empty levels that are spread over fewer than ten atoms.", "notes_on_the_results": {"known_limit": "Against 12 measured cases on GaN and SiC, ten of this method's conduction edges were within about 0.8 eV, as often high as low. MgO's was about 3 eV too low, and that of an oxide of Al and Ti 1.5 eV too high. So a change in the barrier for electrons between insulators was no better than predicting none. "}, "run_times": ["r²SCAN and HSE06 on the channel's crystal (8 atoms): 8 s on 16 vCPUs (Intel Xeon).", "melt, quench and vibrations of the glass with PET-MAD, 6 runs (116 atoms): 2,760 to 3,113 s each on 4 vCPUs (AMD EPYC).", "r²SCAN relaxation of the glass in the DFT code, 6 runs (116 atoms): 142 to 260 s each on 16 vCPUs (AMD EPYC).", "levels of the glass in the DFT code, once with HSE06 and twice with dielectric-dependent PBE0, 6 runs (116 atoms): 180 to 379 s each on 16 vCPUs (AMD EPYC, Intel Xeon).", "melt and quench of the insulator on the channel with PET-MAD, 10 runs (290 atoms): 681 to 2,404 s each on 16 vCPUs (AMD EPYC, Intel Xeon).", "r²SCAN relaxation of the stack in the DFT code, 10 runs (386 atoms): 150 to 489 s each on 16 vCPUs (AMD EPYC, Intel Xeon)."]}